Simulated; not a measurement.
{"what": "The passage of one Mg atom through graphene with a six-atom hole (one ring) whose 6 rim atoms are replaced by N.", "series": ["Metals through graphene with a six-atom hole (one ring) whose 6 rim atoms are replaced by N (the metal changes)", "Mg through openings in graphene (the opening changes)"], "method": "Plane-wave PAW DFT in our DFT code, with a smooth cutoff about 510 eV, Gaussian smearing of 0.05 eV, a dipole correction and a search for lower electronic states at each minimum and top. Structures, and every value that names no other method, are from r²SCAN+rVV10 on a shifted 2×2 k-mesh, at its own lattice constant. The values of HSE06+rVV10, rev-vdW-DF2, RPBE are single points at those structures, and not their own minima or saddles. HSE06's rVV10 has our DFT code's own fitted damping. RPBE has no dispersion. Each value under energies includes the change that r²SCAN+rVV10 gave on a shifted 4×4 k-mesh. The periodic cell is neutral, with one guest, and the sheet free-standing, with no substrate, metal film or field. Energies are static, with no zero-point or thermal terms, and with collinear spin and no spin–orbit coupling.", "search": "The learned potential PET-MAD-S 1.6 proposed the structures: it dropped the atom on up to ten spots of each face (or of one, where they're alike) and put it at 16 random places in the sheet, all within 3.4 Å of the defect's middle. The minima and tops given here were then relaxed in r²SCAN+rVV10, with every atom free and the cell fixed, the tops by a climbing elastic band. The atom was also dropped into the widest channel in r²SCAN+rVV10 itself. The path is the lowest over all those hops, which may be joined through copies by symmetry. Hops that looked far lower than the highest weren't climbed. No path was tried on which the atom stays behind in place of one of the sheet's, so a lower route may exist.", "lab_check": "The barriers are unchecked, as we found no measured one for a metal's passage through a known opening. Against related measurements, mostly on supported sheets or bulk crystals, r²SCAN+rVV10 missed two of our marks. Taking a top under the free atom's energy plus 0.3 eV as passable, it gave 4 of 5 reported outcomes (3 of them inferred with DFT's help), but not the only one that was blocked, Au at bilayer silica. For K on graphene it gave a binding 46% (0.46 eV) stronger, and a height just over 7% lower, than those on graphite, against marks of 25% and 7%. It met our marks on 6 bond lengths in graphene's holes (1.2% off on average; 4 are EXAFS fits of N-doped carbon powders) and on adatoms' sites and magnetism (5 of 6 right, but not Co's site).", "known_errors": "The search can miss a lower path or minimum. A second one, with other random starts and twice the effort, moved 5 of 58 random cases' barriers by over 0.1 eV: one down by 0.4 eV (53%), and four up by 8 to 14%. Another learned potential led DFT to a barrier over 0.1 eV lower in 2 of 27 (by 4 to 5%), and to such a deeper minimum in 1 of 28 (by 7% of its binding). Cells about twice as large moved 10 barriers by 0.05 eV on average (1.5% of their mean, but 45% of the smallest), and their binding energies by up to 7%, though the cases that depend most on the k-mesh weren't among them. In 4 cases VASP, on the same structures, differed by up to 0.02 eV in the barrier (at most 8%) and up to 0.13 eV in the binding energy (29% of that one).", "definitions": "A minimum counts if the guest has pulled none of the sheet's atoms from its place and lies within 4.2 Å of the defect's axis, or else only where no other was found. A landing is the lowest such one that an atom dropped from that side relaxed into, which can lie within the sheet, or at which the proposed paths stopped at over 0.5 Å from the middle on that side, if the way from there has the same top. A barrier is the path's top over that landing, so it leaves out the energy to get away again afterwards. The binding energy is the free atom's and the empty sheet's, less that of the deepest minimum that counts, which needn't lie on the path. A height is over the sheet's middle plane, as that lies about the atom. The solid metal is hcp Mg.", "empty_sheet": {"cell": "C60N6", "unstrained_lattice_constant_A": 2.455, "faces_are_alike": true, "widest_straight_channel_radius_to_the_nuclei_A": 2.84, "buckling_A": 0.01, "cell_moment_muB": {"r²SCAN+rVV10": 0.0, "HSE06+rVV10": 0.0, "rev-vdW-DF2": 0.0, "RPBE": 0.0}, "work_function_of_the_upper_face_eV": 4.77, "about": "This is the lowest form that was found from starts near the plain cut. One whose atoms have hopped to other sites could be lower.", "largest_move_as_the_opening_relaxed_A": 0.07}, "free_atom_moment_muB": {"r²SCAN+rVV10": 0.0, "HSE06+rVV10": 0.0, "rev-vdW-DF2": 0.0, "RPBE": 0.0}, "outcome": "From above the atom relaxes as far as it does from below, so no barrier was found on the way in. What holds it back is the depth of its minimum. In r²SCAN+rVV10 the opening holds the atom 4.2 eV more tightly than the perfect sheet does, so getting away costs more than passing.", "energies": {"barrier_from_above_eV": {"r²SCAN+rVV10": 0.0}, "binding_energy_eV": {"r²SCAN+rVV10": 4.35, "HSE06+rVV10": 3.95, "rev-vdW-DF2": 4.0, "RPBE": 3.53}, "deepest_minimum_over_the_solid_metal_eV": {"r²SCAN+rVV10": -2.54}, "deepest_minimum_over_an_adatom_on_the_perfect_sheet_eV": {"r²SCAN+rVV10": -4.21, "HSE06+rVV10": -3.78, "rev-vdW-DF2": -3.84, "RPBE": -3.59}}, "agreement": {"binding_energy": "The 4 functionals span 0.82 eV (19% of r²SCAN+rVV10's value), and agree on the sign."}, "landing_from_above": {"height_A": 0.0, "nearest_neighbours_A": {"N": [2.1, 2.1]}, "guest_hirshfeld_moment_muB": 0.0, "guest_bader_charge_e": 1.75, "largest_move_of_a_sheet_atom_A": 0.05, "cell_moment_muB": {"r²SCAN+rVV10": 0.0, "HSE06+rVV10": 0.0, "rev-vdW-DF2": 0.0, "RPBE": 0.0}, "about_the_moments": "On the finer k-mesh r²SCAN+rVV10 gives the cell 0.36 μB, so these moments, and the splitting of any levels, come partly from the coarser one.", "work_function_of_the_upper_face_eV": 3.92}, "structures": {"about": "Cartesian positions in Å, from r²SCAN+rVV10, of the guest and of 24 of the sheet's atoms about its way.", "cell": [[14.728, 0.0, 0.0], [-7.364, 12.755, 0.0], [0.0, 0.0, 14.0]], "empty": ["C -1.16 3.50 0.00", "N 0.00 2.84 0.00", "C 2.45 -2.76 0.00", "C 3.66 -3.53 0.00", "N 2.46 -1.42 0.00", "N 2.46 1.42 -0.01", "C 3.62 0.74 -0.01", "C 1.16 3.50 -0.01", "C 2.45 2.76 -0.01", "C 3.62 -0.74 -0.01", "C -3.67 -3.53 0.00", "C -4.89 -1.41 0.00", "C -4.89 1.41 0.00", "C -3.62 0.74 0.01", "C -1.22 -4.94 0.01", "C -2.45 -2.76 0.01", "C -1.16 -3.50 0.01", "C -3.62 -0.74 0.01", "N -2.46 -1.42 0.01", "N -2.46 1.42 0.00", "C -2.45 2.76 0.00", "C 1.22 -4.94 0.00", "N 0.00 -2.84 0.00", "C 1.16 -3.50 0.00"], "landing_from_above": ["Mg -0.43 -0.73 0.00", "C -1.16 3.50 0.00", "N 0.00 2.83 0.00", "C 2.44 -2.77 0.00", "C 3.66 -3.53 0.01", "N 2.43 -1.41 0.00", "N 2.45 1.42 0.00", "C 3.61 0.74 0.00", "C 1.17 3.50 0.00", "C 2.44 2.76 -0.01", "C 3.60 -0.73 0.00", "C -3.66 -3.53 0.00", "C -4.87 -1.40 0.01", "C -4.89 1.41 0.00", "C -3.62 0.73 0.00", "C -1.23 -4.94 -0.01", "C -2.44 -2.80 0.00", "C -1.20 -3.52 -0.01", "C -3.61 -0.73 0.01", "N -2.41 -1.41 0.00", "N -2.43 1.40 0.00", "C -2.43 2.75 0.00", "C 1.22 -4.92 -0.01", "N -0.01 -2.80 0.00", "C 1.18 -3.49 0.00"]}, "run_times": ["relaxation with r²SCAN+rVV10 in our DFT code (2 atoms): 4 s on 8 vCPUs (AMD EPYC).", "starting structures, relaxed by the learned potential PET-MAD-S 1.6 (66 atoms): 56 s on 4 vCPUs (AMD EPYC).", "r²SCAN+rVV10 relaxations in our DFT code, with searches for lower electronic states, 9 runs (66 to 67 atoms): 69 to 348 s each on 16 vCPUs (AMD EPYC).", "a search for resting places and paths, by the learned potential PET-MAD-S 1.6 (67 atoms): 73 s on 8 vCPUs (Intel Xeon).", "single points in our DFT code, with searches for lower electronic states, by r²SCAN+rVV10, rev-vdW-DF2, RPBE, 3 runs (1 to 67 atoms): 58 to 482 s each on 16 vCPUs (AMD EPYC).", "HSE06+rVV10 single point in our DFT code, started from r²SCAN+rVV10's, with searches for lower electronic states, 3 runs (1 to 67 atoms): 15 to 59 s each on one H200.", "r²SCAN+rVV10 relaxation of the solid metal in our DFT code (2 atoms): 10 s on 8 vCPUs (AMD EPYC)."]}